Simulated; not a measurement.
{"material": "I-43d Y₂C₃(100) on P4/mmm CuAu(001)", "family": "joints between two conductors", "design": {"substrate": "CuAu", "film": "Y2C3", "fit": 1}, "method": "One abrupt interface between two stoichiometric slabs in vacuum, at 0 K, with the film strained to the substrate. Indices are on the axes of each space group's standard setting. Each crystal was relaxed beforehand in r²SCAN+rVV10 in VASP. The learned potential PET-MAD ranked its faces and endings, and with D3 chose the arrangement, and but for magnetic metals and some other magnets set the film's thinning and inner displacements and each slab's far face, which DFT holds as they are. r²SCAN+rVV10 in our DFT code (PAW, 480 eV, dipole correction) relaxed up to 6 Å on each side of the interface, and the same atoms of each slab alone, for up to three pairs of endings. The values are those of the pair with the highest work of separation less the cost of its two cuts, which is the potential's less what the bare slabs gain in DFT.", "check_against_measurements": {"summary": "The works were compared with published values for 30 pairs. The 6 pairs of solid elements, whose values rest on estimated surface energies, were 0.27 J/m² off (root mean square), but the 24 of a metal on a carbide, nitride or boride, mostly measured as liquid drops and then raised by 28% (the median by which the solid metals' calculated surface energies exceed their liquids' measured surface tensions), were 1.3 J/m² too high on average, and their differences hardly beat predicting none (1.15 against 1.26 J/m²). The work functions of 41 faces, nearly all of elements, were 0.31 eV off, and 0.11 eV too low on average. Works between other compounds, and the distance, are unchecked. About a fifth of the library was added after this comparison: most of its magnets, ordered alloys and semimetals, every crystal of over 24 atoms, and those with Pr, Nd or a noble gas.", "properties": {"work of separation": {"bar": "missed, with an error in a change of 1.18 J/m², against a bar of 0.45 and 1.44 for predicting no change", "least_change_taken_as_resolved": "1.45 J/m²"}, "contact potential": {"bar": "missed, with an error in a change of 0.41 eV, against a bar of 0.30 and 0.82 for predicting no change", "least_change_taken_as_resolved": "0.45 eV"}}}, "warnings": ["Nothing tests how far the two crystals would react in time, or whether this interface could be grown. Other faces, endings or oxygen contents can give very different values."], "caution": "Some of these results are doubtful; see the notes after them.", "substrate": {"formula": "CuAu", "space_group": "P4/mmm", "face": "(001)", "cells_in_the_ending": 1, "outer_planes_before_relaxing": "Cu, Au at 1.7 Å", "on_the_relaxed_bare_face": "each element's outermost atom lies at a depth of 0.0 Å for Au and 0.3 Å for Cu", "bare_work_function_eV": 4.62}, "film": {"formula": "Y2C3", "space_group": "I-43d", "face": "(100)", "cells_in_the_ending": 1, "outer_planes_before_relaxing": "Y₂C, Y₂C at 1.3 Å, C₄ at 1.7 Å, Y₂C at 2.1 Å", "on_the_relaxed_bare_face": "each element's outermost atom lies at a depth of 0.0 Å for Y and 0.5 Å for C", "note": "The lattice lengths are the unstrained crystal's, and the bare levels the strained film's.", "bare_work_function_eV": 2.91}, "fit": "1 cell of Y₂C₃(100) on 8 of CuAu(001), with [001] along [110], in 67.2 Å² and 124 atoms; the film is strained by −0.3% and −0.3% in the plane and +0.6% along its normal", "values": {"work_of_separation_J_per_m2": 3.2, "shortest_distance_across_A": 1.99, "contact_potential_eV": -1.71}, "standard_errors": {}, "definitions": {"work_of_separation_J_per_m2": "The energy to part the interface into two relaxed slabs, with the film still strained.", "shortest_distance_across_A": "The shortest distance between an atom of the substrate and one of the film.", "contact_potential_eV": "The film's work function less the substrate's, on the bare faces that join."}, "search": ["the learned potential PET-MAD, with D3's dispersion, relaxed 48 placings of 6 pairs of endings, and has a work of separation of 3.26 J/m² for this one", "CuAu ends, before relaxing and in one cell of its face, in Cu, Au at 1.7 Å", "Y₂C₃ ends, before relaxing and in one cell of its face, in Y₂C, Y₂C at 1.3 Å, C₄ at 1.7 Å, Y₂C at 2.1 Å"], "other_endings": ["in the same DFT with Y₂C₃ ending in C₂, Y₂C at 0.4 Å, Y₂C at 1.7 Å, C₄ at 2.1 Å, which ranks 0.82 J/m² behind: contact potential −1.32 eV and work of separation 2.42 J/m², with a bare work function of 3.30 eV for Y₂C₃ and C–Cu nearest across (its joined cell's furthest atom, of Au, moved 2.29 Å; less sure, for a rearranged joined cell, a rearranged bare slab and the start of a reaction or of mixing)", "in the same DFT with Y₂C₃ ending in C₄, Y₂C at 0.4 Å, Y₂C at 1.7 Å, C₄ at 2.1 Å, which ranks 1.27 J/m² behind: contact potential −0.90 eV and work of separation 1.99 J/m², with a bare work function of 3.72 eV for Y₂C₃ and C–Cu nearest across (its joined cell's furthest atom, of Cu, moved 0.71 Å; less sure, for a rearranged bare slab)"], "bonding": "shortest distance across 1.99 Å (C–Cu, the film's atom first); contacts within 1.17 times their covalent radii and 0.7 Å of both atoms' shortest: C–Cu 8.9 per nm² at 1.99–2.40 Å, Y–Cu 14.9 per nm² at 2.85–3.46 Å, Y–Au 14.9 per nm² at 3.00–3.49 Å", "structure": {"cell_A": [[5.796, 5.796, 0.0], [-5.796, 5.796, 0.0], [0.0, 0.0, 38.4]], "symbols": "Au Cu Au Cu Au Cu Au Cu Au Cu Au Cu Au Cu Au Cu Au Cu Au Cu Au Cu Au Cu Au Cu Au Cu Au Cu Au Cu Au Cu Au Cu Au Cu Au Cu Au Cu Au Cu Au Cu Au Cu Au Cu Au Cu Au Cu Au Cu Au Cu Au Cu Au Cu Au Cu C C C C C Y Y Y Y C C C C C C Y Y Y Y C C C C C C Y Y Y Y C C C C C C Y Y Y Y C C C C C C Y Y Y Y C C C C C C Y Y Y Y C", "substrate_atoms": 64, "positions_from_the_learned_potential_A": [[-1.45, 4.34, 6.68], [2.9, 8.69, 8.32], [-1.45, 4.35, 10.04], [-2.9, 2.9, 11.75], [-1.45, 4.35, 13.46], [2.82, 8.76, 15.18], [-1.37, 4.57, 16.91], [-2.27, 3.43, 18.95], [-1.45, 7.24, 6.68], [-2.9, 5.79, 8.32], [-1.45, 7.25, 10.04], [-2.9, 5.8, 11.75], [-1.45, 7.24, 13.46], [-2.89, 5.71, 15.13], [-0.71, 8.0, 18.98], [-1.51, 7.21, 16.65], [-4.35, 7.24, 6.68], [-0.0, 11.59, 8.32], [-4.34, 7.25, 10.04], [0.0, 0.0, 11.75], [1.45, 1.45, 13.46], [-0.01, 11.55, 15.25], [-4.17, 7.14, 16.79], [5.66, 5.83, 18.24], [1.45, 4.34, 6.68], [-0.0, 2.9, 8.32], [1.45, 4.35, 10.04], [0.0, 2.9, 11.75], [1.45, 4.35, 13.46], [-0.03, 2.86, 15.18], [1.4, 4.42, 16.66], [0.06, 2.61, 18.4], [1.45, 7.24, 6.68], [-0.0, 5.79, 8.32], [1.45, 7.25, 10.04], [0.0, 5.8, 11.75], [1.45, 7.24, 13.46], [-0.02, 5.9, 15.12], [1.29, 7.21, 17.03], [1.98, 7.59, 19.56], [1.45, 10.14, 6.68], [-0.0, 8.69, 8.32], [-4.34, 4.35, 10.04], [0.0, 8.69, 11.75], [-4.35, 4.35, 13.46], [0.07, 8.66, 15.19], [-4.2, 4.26, 17.13], [0.91, 9.85, 19.66], [-1.45, 10.14, 6.68], [-2.9, 8.69, 8.32], [-1.45, 10.14, 10.04], [2.9, 2.9, 11.75], [4.35, 4.35, 13.46], [-2.89, 8.67, 15.13], [-1.4, 9.93, 16.83], [2.65, 3.13, 18.43], [4.35, 7.24, 6.68], [2.9, 5.79, 8.32], [-1.45, 1.45, 10.04], [2.9, 5.8, 11.75], [4.35, 7.24, 13.46], [2.94, 5.84, 15.18], [4.18, 7.39, 16.84], [3.11, 5.69, 18.46], [-1.84, 8.69, 31.38], [-1.13, 2.23, 31.38], [2.88, 3.45, 31.72], [-0.05, 1.67, 31.72], [-1.49, 5.45, 31.3], [-3.56, 6.87, 31.15], [0.58, 4.04, 31.16], [-0.11, 7.59, 29.99], [-2.87, 3.32, 29.99], [-1.5, 5.47, 30.0], [-4.58, 5.2, 29.38], [1.61, 5.71, 29.38], [0.53, 9.94, 29.75], [2.29, 6.77, 29.75], [1.42, 2.55, 29.24], [-0.58, 1.13, 29.12], [3.41, 3.99, 29.12], [-0.04, 4.58, 27.91], [-2.93, 6.33, 27.92], [1.42, 2.57, 27.89], [-1.74, 2.77, 27.78], [-1.23, 8.15, 27.78], [-2.65, 3.73, 27.5], [-0.33, 7.19, 27.49], [4.33, 5.47, 27.17], [2.25, 6.94, 27.11], [0.57, 9.77, 27.12], [-0.01, 1.71, 25.86], [2.83, 3.4, 25.87], [4.29, 5.47, 25.84], [1.14, 5.2, 25.34], [-4.11, 5.7, 25.37], [0.27, 4.2, 25.49], [-3.26, 6.72, 25.48], [1.46, 8.32, 25.1], [-0.57, 6.9, 25.04], [-2.39, 4.04, 25.04], [-0.04, 10.43, 23.86], [2.83, 6.31, 23.82], [1.47, 8.43, 23.75], [-1.7, 8.64, 23.31], [-1.26, 2.29, 23.1], [3.07, 3.68, 23.44], [-0.36, 1.38, 23.41], [-1.46, 5.47, 22.9], [-3.52, 6.9, 22.97], [0.57, 4.02, 22.97], [-0.03, 7.52, 21.89], [-2.9, 3.54, 21.86], [-1.58, 5.62, 21.57], [-4.7, 5.22, 21.51], [1.62, 5.67, 21.63], [-0.07, 10.39, 21.33], [2.56, 6.46, 21.09], [1.56, 2.31, 21.09], [-0.73, 1.19, 20.82], [3.44, 3.99, 21.0], [0.3, 5.18, 19.47], [-3.06, 6.26, 19.65], [1.26, 2.84, 19.92]], "relaxed_positions_A": [[-1.45, 4.34, 6.68], [2.9, 8.69, 8.32], [-1.45, 4.35, 10.04], [-2.9, 2.9, 11.75], [-1.45, 4.35, 13.46], [2.81, 8.75, 15.2], [-1.39, 4.6, 16.99], [-2.37, 3.29, 18.9], [-1.45, 7.24, 6.68], [-2.9, 5.79, 8.32], [-1.45, 7.25, 10.04], [-2.9, 5.8, 11.75], [-1.45, 7.24, 13.46], [-2.9, 5.72, 15.16], [-0.72, 7.97, 19.0], [-1.55, 7.21, 16.69], [-4.35, 7.24, 6.68], [-0.0, 11.59, 8.32], [-4.34, 7.25, 10.04], [0.0, 0.0, 11.75], [1.45, 1.45, 13.46], [-0.0, 11.53, 15.24], [-4.22, 7.15, 16.83], [5.64, 5.8, 18.34], [1.45, 4.34, 6.68], [-0.0, 2.9, 8.32], [1.45, 4.35, 10.04], [0.0, 2.9, 11.75], [1.45, 4.35, 13.46], [-0.02, 2.91, 15.17], [1.38, 4.43, 16.72], [0.06, 2.54, 18.52], [1.45, 7.24, 6.68], [-0.0, 5.79, 8.32], [1.45, 7.25, 10.04], [0.0, 5.8, 11.75], [1.45, 7.24, 13.46], [-0.03, 5.92, 15.17], [1.36, 7.23, 17.15], [2.05, 7.41, 19.73], [1.45, 10.14, 6.68], [-0.0, 8.69, 8.32], [-4.34, 4.35, 10.04], [0.0, 8.69, 11.75], [-4.35, 4.35, 13.46], [0.13, 8.61, 15.21], [-4.25, 4.27, 17.13], [0.99, 9.71, 19.71], [-1.45, 10.14, 6.68], [-2.9, 8.69, 8.32], [-1.45, 10.14, 10.04], [2.9, 2.9, 11.75], [4.35, 4.35, 13.46], [-2.91, 8.66, 15.14], [-1.37, 9.9, 16.8], [2.66, 3.15, 18.46], [4.35, 7.24, 6.68], [2.9, 5.79, 8.32], [-1.45, 1.45, 10.04], [2.9, 5.8, 11.75], [4.35, 7.24, 13.46], [2.93, 5.85, 15.19], [4.26, 7.39, 16.81], [3.14, 5.66, 18.39], [-1.72, 8.76, 31.4], [-1.01, 2.3, 31.4], [3.0, 3.52, 31.75], [0.07, 1.74, 31.74], [-1.37, 5.52, 31.32], [-3.44, 6.94, 31.18], [0.7, 4.11, 31.18], [0.01, 7.66, 30.01], [-2.75, 3.39, 30.01], [-1.38, 5.54, 30.03], [-4.46, 5.26, 29.4], [1.73, 5.78, 29.4], [0.65, 10.0, 29.77], [2.41, 6.84, 29.77], [1.54, 2.62, 29.26], [-0.46, 1.2, 29.14], [3.53, 4.06, 29.14], [0.08, 4.65, 27.93], [-2.81, 6.4, 27.94], [1.54, 2.64, 27.91], [-1.62, 2.84, 27.8], [-1.11, 8.22, 27.8], [-2.53, 3.8, 27.52], [-0.21, 7.26, 27.52], [4.45, 5.54, 27.19], [2.37, 7.01, 27.13], [0.69, 9.84, 27.14], [0.11, 1.78, 25.89], [2.95, 3.47, 25.89], [4.41, 5.54, 25.86], [1.26, 5.27, 25.36], [-3.99, 5.77, 25.39], [0.39, 4.27, 25.51], [-3.14, 6.79, 25.51], [1.56, 8.4, 25.12], [-0.46, 6.99, 25.08], [-2.25, 4.07, 25.09], [0.1, 10.42, 23.89], [2.95, 6.44, 23.87], [1.54, 8.44, 23.76], [-1.61, 8.7, 23.5], [-1.11, 2.36, 23.36], [3.1, 3.67, 23.42], [-0.03, 1.57, 23.41], [-1.35, 5.54, 22.91], [-3.41, 6.93, 23.03], [0.72, 4.08, 22.96], [0.06, 7.58, 21.92], [-2.78, 3.53, 21.9], [-1.36, 5.54, 21.56], [-4.54, 5.16, 21.52], [1.75, 5.85, 21.53], [0.06, 10.38, 21.38], [2.89, 6.54, 21.32], [1.8, 2.28, 21.05], [-0.56, 1.22, 20.98], [3.52, 4.09, 21.01], [0.21, 5.15, 19.53], [-3.08, 6.22, 19.58], [1.19, 3.02, 20.13]], "largest_force_eV_per_A": 0.07}, "notes_on_the_results": {"warnings": ["The joined cell has rearranged, moving an atom of Cu in CuAu by 2.8 Å, and another search could end elsewhere.", "The crystals have begun to react or mix, and the values include that. These atoms have lost at least half of their shortest bonds to their own crystal, and are bonded to the other: 1 Au of CuAu (from Cu to Y).", "Alone, the slab of CuAu has rearranged, moving an atom of Cu by 2.9 Å, much as in the joined cell. Its bare levels are that slab's, and the work is measured against it.", "The calculated cell of CuAu differs in shape from its measured one by over 5%, so the fit and the strains may not be the real crystal's."]}, "run_times": ["structure search with the learned potential PET-MAD and D3 (124 atoms): 686 s on 16 vCPUs (AMD EPYC).", "r²SCAN+rVV10 relaxation of a slab in our DFT code, 7 runs (60 to 124 atoms): 74 to 588 s each on 16 vCPUs (AMD EPYC, Intel Xeon).", "r²SCAN+rVV10 single point of a slab in our DFT code, 7 runs (60 to 124 atoms): 26 to 342 s each on 16 vCPUs (AMD EPYC, Intel Xeon)."]}